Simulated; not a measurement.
{"formula": "FeAsS", "space_group": "P2_1/c", "property": "point defect", "of": {"defect": "Br on S's site"}, "method": {"name": "DD-RSH-CAM supercell at one k-point, with the atoms held where r²SCAN left them after a search in PBEsol, and corrected for its size", "program": "VASP 6.6.1, with our DFT code for the band gap and the permittivities, and pydefect 0.10.1 for the correction", "known_error": "Seventeen donors' levels were 0.19 eV from measured ones on average, but the six deeper than 0.1 eV were 0.4 off and the worst 1.7."}, "notes": ["Charges from +1 to −1 were calculated, in a supercell of 72 atoms whose images lie 10.7 Å apart. There, at one mean-value k-point, away from Γ, VASP relaxed ten defect structures with PBEsol, and then, with r²SCAN, the best at each charge that the defect held. A relaxation stops, often at its first step in the second functional, once it is predicted to gain under 4 meV more in the first or 8 meV in the second, and that gain is counted. One that runs out of steps may have up to 50 meV left. The size correction (after Kumagai and Oba) uses a static permittivity of 29 to 33 by axis.", "VASP then ran DD-RSH-CAM on three of the defect's structures and on the perfect cell, with the atoms held. Those are the states that were stable in r²SCAN or might become so, and the hybrid hasn't tested any other charge. The valence-band top is the perfect cell's highest level, moved by r²SCAN's step from its k-point to the true top, and the gap of 0.7 eV is DD-RSH-CAM's by our DFT code. DD-RSH-CAM's share of exact exchange falls from 100% at short range to 5% at long range, which is the inverse of the crystal's electronic permittivity, and is half way between at 0.3 Å. Where a band edge is made of d levels whose shell isn't full, DD-RSH-CAM's gap can be far too wide: by 1 to 3 eV in the monoxides from MnO to NiO (Liu et al., 2020, J. Phys.: Condens. Matter 32, 015502). In our tests it is 0.7 eV too wide in TiO₂, whose shell is empty, and in LiCoO₂, whose cobalt has no moment, it is 6.5 eV where HSE06 gives 4.2."], "caution": "Some of these results are doubtful; see the notes after them.", "structure": {"cell": {"a": 5.697, "b": 5.643, "c": 5.714, "beta": 111.72}, "sites": [["Fe", "4e", 0.2126, 0.0087, 0.2038], ["As", "4e", 0.3527, 0.6304, 0.1288], ["S", "4e", 0.1523, 0.1304, 0.8225]], "relaxed_in": "r²SCAN", "starting_structure": "a measured one from the Crystallography Open Database"}, "values": {}, "ground_state": {"method": "r²SCAN", "program": "our DFT code", "energy_above_hull_meV_per_atom": 5, "magnetic_order": "none"}, "notes_on_the_results": {"notes": ["Its levels in DD-RSH-CAM aren't settled, since not every run finished soundly.", "Counting from the valence-band top, the study from r²SCAN's energies, in HSE06's gap of 1.3 eV, has (+1/0) at 0.72 eV; (0/−1) at 1.25 eV. That puts (+1/0) 0.56 eV and (0/−1) 0.03 eV below HSE06's conduction-band bottom.", "These further numbers aren't settled. By DD-RSH-CAM's own states, at +1 and −1, (+1/−1) lies 0.26 eV below the conduction-band bottom.", "The remaining notes are on the crystal's structure and ground state.", "At its size, the gap in r²SCAN is typically 20 to 40% too narrow, by our tests, and can be under half the real one."]}, "run_times": {"this_property": ["Our DFT code, r²SCAN DFPT permittivity and Born charges with their ground state (12 atoms, 150 k-points, further k-points of its own for the field's response): 33 s on 16 vCPUs (AMD EPYC).", "Our DFT code, RPA@r²SCAN dielectric matrix at one q-point with its ground state (12 atoms, 4 k-points, 712 empty bands, 150 eV screening cutoff): 17 s on 16 vCPUs (AMD EPYC).", "Our DFT code, DD-RSH-CAM single point, 2 runs (12 atoms, 96 k-points): 2.7 to 3.1 min each on 16 vCPUs (AMD EPYC).", "Our DFT code, DD-RSH-CAM's screened stand-in single point with band energies (12 atoms, 96 k-points, bands at 7 k-points): 4.7 min on 16 vCPUs (AMD EPYC).", "Our DFT code, r²SCAN single point (12 atoms, 48 k-points): 8 s on 4 vCPUs (AMD EPYC).", "Our DFT code, HSE06 single point with band energies (12 atoms, 96 k-points, bands at 7 k-points): 3.3 min on 16 vCPUs (AMD EPYC).", "Our DFT code, HSE06 single point (12 atoms, 96 k-points): 1.8 min on 16 vCPUs (AMD EPYC).", "Our DFT code, r²SCAN single point with band energies (12 atoms, 5×5×5 k-mesh, bands at 4 k-points): 16 s on 4 vCPUs (AMD EPYC).", "Our DFT code, r²SCAN DFPT Γ-point phonons, permittivity and Born charges with their ground state (12 atoms, 150 k-points, further k-points of its own for the field's response): 57 s on 16 vCPUs (AMD EPYC).", "pydefect, finite-size charge corrections, 12 runs: 2 to 3 s each on 4 vCPUs (AMD EPYC), summing to 29 s.", "Its runs, timed or not, include those on the perfect crystal, and the semilocal search for the defect's structures."]}}